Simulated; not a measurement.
{"reaction": "AsH2(NiPr2) → AsH2 + NiPr2", "what": "Loss of NiPr2 from (diisopropylamino)arsine as a radical, in the gas", "ligands": {"NiPr2": "diisopropylamido"}, "about": "Each species is calculated as one uncharged molecule in vacuum, in its lowest form found, whatever its form in a real solid, liquid or vapour. Molecules are chosen to fill series, and some have never been made.", "series": ["Loss of NiPr2 from MH2(NiPr2) as a radical, in the gas", "Loss of X from AsH2X as a radical, in the gas", "Loss of NiPr2 from As(NiPr2)Z2 as a radical, in the gas"], "method": {"program": "The DFT code, in Gaussian basis sets, with all electrons and scalar relativity (X2C).", "structures": "Shapes, conformers and spins were searched with the learned potential OrbMol-v2. The lowest few of each spin were then relaxed in PBE0-D3(BJ), which also gave the harmonic vibrations. That used x2c-TZVPPall on C and H, and the energies' basis on other atoms.", "energies": "Single points on those structures, each with a search for lower electronic states, in x2c-TZVPPall (quadruple zeta from K on) with added diffuse functions, and with no counterpoise correction. Open shells are unrestricted, and so is a singlet where that lowers it. Each species has the spin that is lowest in ωB97M-V, which is the main method. ωB97M(2) is a double hybrid.", "CCSD(T)": "On restricted Hartree–Fock orbitals, in x2c-TZVPPall, plus MP2's change on going to x2c-QZVPPall with added diffuse functions. Hf to Hg instead have cc-pwCVTZ-PP and cc-pwCVQZ-PP, with core potentials. The valence is correlated, with any shells just under it, and the rest is frozen. It isn't extrapolated to a complete basis.", "thermal_terms": "An ideal gas at 1 bar, of rigid rotors with PBE0-D3(BJ)'s unscaled harmonic vibrations. The entropy of modes under about 100 cm⁻¹ is damped by Grimme's formula. Only one conformer counts, so entropies and free energies of floppy molecules are rough. All the methods share these terms, and the spin–orbit shift.", "charges_and_bond_orders": "Intrinsic charges and spin populations come from the DFT code's own form of intrinsic atomic orbitals, and bond orders are Wiberg–Mayer indices in similar orbitals.", "spin_orbit_coupling": "Only degenerate radicals' first-order lowering is counted, from their PBE0 orbitals, or for a free atom from the DFT code's built-in PBE atom."}, "check_against_measurements": "This reaction counts as unchecked, as the check had too few cases like it. On 36 measured main-group bond enthalpies (nearly all to H, halogens or alkyls, and none of them to Ga or In), ωB97M-V is off by a mean of 10 kJ/mol (3.1%), and passes the marks that were set beforehand.", "check_of_the_search": "Of 139 random reactions that were searched again, with 2.5 times the effort and other random starts, 0 of 263 species and 2 of 32 saddles came out over 4 kJ/mol lower. The largest fall in a barrier was 41 kJ/mol (13%). The reaction enthalpies moved by a mean of 0.1 kJ/mol (0.04%). That leaves out 1 whose repeat hadn't ended.", "products_less_reactants": {"enthalpy_at_298_K_kJ_per_mol": {"ωB97M-V": 211.2, "PBE0-D3(BJ)": 204.9, "r²SCAN-D4": 186.8, "ωB97M(2)": 221.7, "CCSD(T)": 214.7}, "agreement": "The 5 values agree on its sign. They span 35 kJ/mol, or 17% of ωB97M-V's.", "its_parts_kJ_per_mol": {"ωB97M-V electronic energy": 225.2, "spin–orbit shift": 0.0, "PBE0-D3(BJ) zero-point energy": -18.7, "heating to 298 K": 4.7}, "PBE0-D3(BJ)_entropy_at_298_K_J_per_mol_K": 179, "ωB97M-V_Gibbs_energy_at_1_bar_kJ_per_mol": {"298 K": 158, "500 K": 122, "700 K": 86}, "D3(BJ)_dispersion's_part_of_PBE0's_value_kJ_per_mol": 18.6}, "the_broken_bond_in_PBE0-D3(BJ)": {"ligand": "NiPr2", "distances_Å": {"As–N": 1.841}, "bond_order": 0.94, "relaxed_force_constant_N_per_m": 298, "ligand's_intrinsic_charge_e": -0.25, "ligand's_Bader_charge_e": -0.46, "electronic_energy_to_part_the_unrelaxed_fragments_kJ_per_mol": 240, "their_relaxation_afterwards_kJ_per_mol": {"the rest": 0, "the ligand": -22}}, "ceilings_on_the_rate": {"method": "A rough ceiling, as no path was searched: the equilibrium constant, times the rate at which the two products would rejoin if every collision of hard spheres 5 Å across did so, and at most kT/h. A barrier to rejoining, a change of spin or the need to line up makes the real rate lower, perhaps by powers of ten. It's the forward rate alone, in the high-pressure limit, so a small molecule at a reactor's pressure can be far slower, and a surface far faster. The rates aren't checked against measurements, and an error of 10 kJ/mol changes one 8-fold at 300 °C. The methods share their entropies, whose error can be tenfold too, and isn't in the spread.", "200 °C": {"log10_of_the_rate_per_s": {"ωB97M-V": -4.2, "PBE0-D3(BJ)": -3.5, "r²SCAN-D4": -1.5, "ωB97M(2)": -5.3, "CCSD(T)": -4.6}, "spread_across_methods_in_powers_of_ten": 3.9, "in_ωB97M-V": {"set_by": "the products' parting", "ΔH_kJ_per_mol": 211, "log10_of_the_prefactor_of_exp(−ΔH/RT)_per_s": 19.1}}, "300 °C": {"log10_of_the_rate_per_s": {"ωB97M-V": -0.2, "PBE0-D3(BJ)": 0.4, "r²SCAN-D4": 2.1, "ωB97M(2)": -1.1, "CCSD(T)": -0.5}, "spread_across_methods_in_powers_of_ten": 3.2, "in_ωB97M-V": {"set_by": "the products' parting", "ΔH_kJ_per_mol": 210, "log10_of_the_prefactor_of_exp(−ΔH/RT)_per_s": 19.0}}, "400 °C": {"log10_of_the_rate_per_s": {"ωB97M-V": 2.6, "PBE0-D3(BJ)": 3.1, "r²SCAN-D4": 4.5, "ωB97M(2)": 1.8, "CCSD(T)": 2.4}, "spread_across_methods_in_powers_of_ten": 2.7, "in_ωB97M-V": {"set_by": "the products' parting", "ΔH_kJ_per_mol": 209, "log10_of_the_prefactor_of_exp(−ΔH/RT)_per_s": 18.8}}}, "species": [{"species": "AsH2(NiPr2)", "name": "(diisopropylamino)arsine", "formula": "C6H16AsN", "spin": "singlet", "starts_relaxed": {"by the learned potential": 32, "by DFT, until clearly higher": 3}, "in_PBE0-D3(BJ)": {"bonds_to_the_centre": [{"ligand": "H", "count": 1, "distances_Å": {"As–H": 1.522}, "bond_order": 0.96, "relaxed_force_constant_N_per_m": 274, "ligand's_intrinsic_charge_e": -0.04}, {"ligand": "H", "count": 1, "distances_Å": {"As–H": 1.538}, "bond_order": 0.94, "relaxed_force_constant_N_per_m": 248, "ligand's_intrinsic_charge_e": -0.07}, {"ligand": "NiPr2", "count": 1, "distances_Å": {"As–N": 1.841}, "bond_order": 0.94, "relaxed_force_constant_N_per_m": 298, "ligand's_intrinsic_charge_e": -0.25}], "angles_degrees": {"H–As–H": [91], "H–As–N": [95, 100]}, "centre's_charge_e": {"intrinsic": 0.35, "Bader": 1.06}, "dipole_moment_D": 1.03, "highest_filled_level_eV": -6.12, "orbital_gap_eV": 5.83, "zero_point_energy_kJ_per_mol": 553.5, "entropy_at_298_K_J_per_mol_K": 436, "strongest_harmonic_infrared_bands_[cm⁻¹,km/mol]": [[1232, 102], [2079, 167], [2173, 124], [3121, 138], [3137, 59]], "atoms_Å": "As 0.000 0.000 0.000; H 1.153 -0.253 -0.960; H 0.756 1.173 0.648; C -1.257 -0.677 2.862; C -0.601 -1.804 2.067; C -1.650 -2.617 1.324; N 0.451 -1.365 1.150; C 1.835 -1.482 1.601; C 2.155 -0.688 2.863; C 2.244 -2.943 1.752; H -0.519 -0.082 3.400; H -1.812 -0.009 2.197; H -1.968 -1.078 3.587; H -0.116 -2.470 2.785; H -1.187 -3.463 0.815; H -2.149 -2.001 0.571; H -2.414 -2.992 2.008; H 2.440 -1.067 0.790; H 3.224 -0.733 3.083; H 1.624 -1.092 3.729; H 1.878 0.361 2.748; H 3.311 -3.016 1.968; H 2.035 -3.493 0.833; H 1.713 -3.433 2.571"}}, {"species": "AsH2", "name": "arsenic dihydride", "formula": "H2As", "spin": "doublet", "⟨S²⟩_in_ωB97M-V": 0.753, "starts_relaxed": {"by the learned potential": 8, "by DFT, until clearly higher": 3}, "in_PBE0-D3(BJ)": {"bonds_to_the_centre": [{"ligand": "H", "count": 2, "distances_Å": {"As–H": 1.523}, "bond_order": 1.0, "relaxed_force_constant_N_per_m": 280, "ligand's_intrinsic_charge_e": -0.01}], "angles_degrees": {"H–As–H": [91]}, "centre's_charge_e": {"intrinsic": 0.02, "Bader": 0.55}, "centre's_intrinsic_spin_population": 1.05, "dipole_moment_D": 0.19, "highest_filled_level_eV": -6.86, "orbital_gap_eV": 3.76, "zero_point_energy_kJ_per_mol": 32.2, "entropy_at_298_K_J_per_mol_K": 225, "strongest_harmonic_infrared_bands_[cm⁻¹,km/mol]": [[1001, 18], [2181, 99], [2194, 110]], "atoms_Å": "As 0.000 0.000 0.000; H -0.343 -0.314 1.450; H 1.233 -0.890 0.081"}}, {"species": "NiPr2", "name": "diisopropylaminyl radical", "formula": "C6H14N", "smiles": "CC(C)[N]C(C)C", "spin": "doublet", "⟨S²⟩_in_ωB97M-V": 0.754}], "run_times": ["search over shapes, conformers and spins, with the learned potential OrbMol-v2, 3 runs (3 to 24 atoms): 10 to 187 s each on 4 vCPUs (AMD EPYC).", "PBE0-D3(BJ) relaxations and vibrations, in the DFT code, 2 runs (21 to 24 atoms): 71 to 327 s each on 8 vCPUs (AMD EPYC).", "single points in four functionals, with PBE0's charges and bond orders, in the DFT code, 2 runs (21 to 24 atoms): 65 to 166 s each on 8 vCPUs (AMD EPYC).", "PBE0-D3(BJ) relaxations and vibrations, in the DFT code (3 atoms): 29 s on 4 vCPUs (AMD EPYC).", "single points in four functionals, with PBE0's charges and bond orders, in the DFT code (3 atoms): 12 s on 4 vCPUs (AMD EPYC).", "CCSD(T) in a triple-zeta basis, and MP2 in a quadruple-zeta one, in the DFT code, 2 runs (21 to 24 atoms): 424 to 586 s each on 32 vCPUs (AMD EPYC).", "CCSD(T) in a triple-zeta basis, and MP2 in a quadruple-zeta one, in the DFT code (3 atoms): 5 s on 4 vCPUs (AMD EPYC).", "CCSD(T) in a triple-zeta basis, and MP2 in a quadruple-zeta one, in the DFT code, in which at least one calculation stopped for want of memory (21 atoms): 104 s on 16 vCPUs (AMD EPYC).", "PBE0-D3(BJ) single points of the two unrelaxed fragments, in the DFT code (21 atoms): 12 s on 8 vCPUs (Intel Xeon)."]}